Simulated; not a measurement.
{"formula": "BeSiAs2", "space_group": "I-42d", "property": "lattice thermal conductivity", "of": {"temperature_K": 600}, "method": {"name": "the phonons' Boltzmann equation with three-phonon, four-phonon and isotope scattering, and wave-like tunnelling between branches, on forces from r²SCAN", "program": "The DFT code, phono3py 4.13 and FourPhonon 1.3, with our own scripts for the force constants", "known_error": "In our test of r²SCAN near 300 K on 44 crystals that are bonded in three dimensions, it lay typically 13% above single crystals' measured values and 50% above polycrystals', and one in ten was off by a factor of 2."}, "notes": ["The crystal is taken as perfectly ordered, and any mixing of its elements on one kind of site, as in a solid solution, would usually lower the conductivity, and greatly if their masses differ widely.", "The conductivity is a mean over directions, for the perfect lattice as it is at 0 K, whether or not that survives to this temperature.", "The force constants were fitted to the forces in 140 randomly displaced supercells, with Born charges found by perturbation theory with r²SCAN.", "The strongest bonds set the cubic forces' share, which says little of a loosely held atom.", "The carriers' medians are weighted by the heat that each mode carries, and that of the free path needn't be the product of the other two. These medians follow whichever modes still carry the heat, so more scattering can raise them.", "Branches are counted from the lowest at each wavevector.", "The phonons' mesh has 1,210 wavevectors, and a listed mode's share of the heat is that of all its equivalent wavevectors together. The modes nearest Γ also stand for the longer waves that the mesh misses, so their shares, and those of the lowest frequencies, depend on the mesh. The four-phonon rates are sampled at random, so the lifetime and share of a mode that is scattered mostly that way can be far off.", "Tunnelling between branches is in the conductivity, and is left out of the shares of the heat and of the medians. Tunnelling isn't calculated again for any figure in grains, with one isotope or without four-phonon scattering.", "The grains' walls are taken to scatter every phonon.", "Wavevectors q are in the reciprocal axes of the conventional cell.", "The remaining notes are on the crystal's structure and ground state.", "The gap in r²SCAN is typically 20 to 30% too narrow, by our tests."], "structure": {"cell": {"a": 5.334, "c": 10.646}, "sites": [["Be", "4a", 0, 0, 0], ["Si", "4b", 0, 0, 0.5], ["As", "8d", 0.2331, 0.25, 0.125]], "relaxed_in": "r²SCAN", "starting_structure": "a calculated one from the Materials Project"}, "values": {"conductivity_W_per_m_K": 49, "conductivity_by_axis_W_per_m_K": {"a": 49, "b": 49, "c": 49}, "isotopically_pure_conductivity_W_per_m_K": 49, "conductivity_in_100_nm_grains_W_per_m_K": 19, "lattice_thermal_diffusivity_mm2_per_s": 24, "isochoric_heat_capacity_MJ_per_m3_K": 2.07, "heat_carriers": {"median_free_path_nm": 190, "median_speed_km_per_s": 3.3, "median_lifetime_ps": 49, "percent_of_heat_capacity_that_carries_half_the_heat": 1.9}, "frequency_below_which_heat_is_carried_cm-1": {"50%": 83, "90%": 147}, "percent_of_heat_by_frequency_cm-1": {"0 to 40": 16, "40 to 60": 16, "60 to 80": 17, "80 to 100": 16, "100 to 120": 10, "120 to 140": 11, "140 to 160": 11, "over 160": 4}, "percent_of_heat_by_branch": {"1": 29, "2": 21, "3": 23, "4": 3, "5": 4, "6": 6, "7 to 24": 14}, "modes_that_carry_the_most_heat": [{"branch": 3, "at": "q = (1/11, 0, 0)", "equivalent_wavevectors": 4, "frequency_cm-1": 34, "speed_km_per_s": 5.9, "lifetime_ps": 370, "percent_of_heat": 4.2}, {"branch": 1, "at": "q = (1/11, 0, 1/5)", "equivalent_wavevectors": 8, "frequency_cm-1": 28, "speed_km_per_s": 3.3, "lifetime_ps": 570, "percent_of_heat": 3.7}, {"branch": 3, "at": "q = (1/11, 0, 1/5)", "equivalent_wavevectors": 8, "frequency_cm-1": 54, "speed_km_per_s": 6.1, "lifetime_ps": 100, "percent_of_heat": 2.3}, {"branch": 3, "at": "q = (0, 0, 1/5)", "equivalent_wavevectors": 2, "frequency_cm-1": 37, "speed_km_per_s": 5.9, "lifetime_ps": 310, "percent_of_heat": 2.0}, {"branch": 1, "at": "q = (1/11, 1/11, 0)", "equivalent_wavevectors": 4, "frequency_cm-1": 27, "speed_km_per_s": 3.3, "lifetime_ps": 650, "percent_of_heat": 2.0}, {"branch": 3, "at": "q = (1/11, 1/11, 1/5)", "equivalent_wavevectors": 8, "frequency_cm-1": 68, "speed_km_per_s": 6.4, "lifetime_ps": 86, "percent_of_heat": 1.8}, {"branch": 1, "at": "q = (2/11, 1/11, 1/5)", "equivalent_wavevectors": 16, "frequency_cm-1": 50, "speed_km_per_s": 3.5, "lifetime_ps": 140, "percent_of_heat": 1.5}, {"branch": 3, "at": "q = (2/11, 1/11, 1/5)", "equivalent_wavevectors": 16, "frequency_cm-1": 90, "speed_km_per_s": 5.9, "lifetime_ps": 47, "percent_of_heat": 1.4}], "heat_capacity_weighted_anharmonic_linewidth_percent_of_frequency": 0.63, "cubic_forces_at_classical_thermal_displacements_percent_of_harmonic": 21, "four_phonon_percent_of_heat_carrying_phonons_scattering": 22, "tunnelling_percent_of_conductivity": 1}, "ground_state": {"method": "r²SCAN", "program": "dft", "energy_above_hull_meV_per_atom": 0, "magnetic_order": "none"}, "notes_on_the_results": {"notes": ["The conductivity would be 39% higher without four-phonon scattering, and 1% lower in the relaxation-time approximation.", "Our own correction for the longest sound waves, which phono3py's mesh samples poorly, gives 8% of the conductivity.", "A separate calculation of its harmonic spectrum, by frozen waves, found no imaginary mode at its own wavevectors."]}, "run_times": {"this_property": ["Drawing of randomly displaced supercells: 2 s on 4 vCPUs (Intel Xeon).", "r²SCAN single point, 46 runs: from 8 s (40 atoms, 12 k-points) to 20 s (40 atoms, 24 k-points) on 16 vCPUs, summing to 8.8 min.", "r²SCAN single point, 98 runs: from 9 s (24 atoms, 12 k-points) to 28 s (40 atoms, 9 k-points) on 4 vCPUs (AMD EPYC), summing to 30 min.", "r²SCAN DFPT permittivity and Born charges with their ground state (8 atoms, 147 k-points, 147-point k-mesh for the density and further k-points of its own for the field's response): 14 s on 16 vCPUs (AMD EPYC).", "phono3py and FourPhonon, phonon Boltzmann transport with three-phonon scattering and randomly sampled four-phonon processes, after a fit of force constants to given forces (8 atoms, 1,210 three-phonon q-points): 2.9 min on 16 vCPUs (AMD EPYC).", "Together these used 5.2 vCPU-hours."]}}